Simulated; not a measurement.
{"material": "amorphous SiO₂/largely crystalline HfO₂ with an oxide layer of 75% Zr and 25% Ga", "family": "dipole layers between amorphous silica and largely crystalline hafnia", "design": {"dopant": "Ga", "codopant": "Zr", "share": 75}, "added_cations_1e14_per_cm2": {"Ga": 1.81, "Zr": 5.44}, "method": "Learned potentials made this structure. NEP89 quenched the two films, and PET-MAD relaxed them, and then, with every mass set to 25 u, melted the middle of the stack at 5000 K, held it at 3200 K for 4.5 ps, cooled it to 1400 K in 9 ps and then to 100 K, and relaxed it. r²SCAN at 500 eV (PAW, Γ point, dipole correction) then relaxed it for up to 12 steps, towards 0.12 eV/Å. Atoms tagged 0 stayed where the potentials put them, and those tagged 2 moved as one body. The undoped stacks' and crystalline oxides' values were calculated beforehand in the DFT code, with the same PAW files. A threshold shift is the vacuum step of a blank, which is the same stack with a layer of HfO₂, less this stack's.", "check_against_measurements": "This method missed its check: for six elements, differences between mean shifts were 0.32 V off, where 0.25 was allowed and predicting no change gives 0.44. That supports a large change's direction, and not its size. The other quantities are unchecked. No measured shift was compared for Ga. No measured shift was compared for Zr.", "limits": "There is no silicon channel, gate metal or fixed charge, and the layer was put at the interface by hand. The potentials have no explicit long-range electrostatics. PET-MAD's energies favour large dipoles more than r²SCAN's do, so it probably exaggerates differences between layers. The slab's free faces can set its gap. The melt's height is fixed by an assumed volume for each oxide, which the added thickness mostly repeats.", "note": "This is one small glass. Its step scatters from glass to glass by 0.6 to 1.2 V, depending on the layer, so only the mean of many is a prediction. A state's shares are as the DFT code divides it among the atoms, and another division would give other shares.", "zero_of_the_shifts": "The blank only adds HfO₂ to HfO₂, which should shift nothing, yet its vacuum step lies 0.26 ± 0.05 V from that of the stack with no layer, for an unknown cause. So the zero of these shifts is unsure by about that much, and those from the blank were mostly more negative than the measured ones. This layer's mean shift is negative from the blank and positive from the stack with no layer, so the calculation doesn't show which way it moves a threshold.", "threshold_shift_of_all_cells_V": {"mean": -0.152, "standard_error": 0.068, "cells": 128, "mean_from_the_stack_with_no_layer": 0.113}, "r2SCAN": {"vacuum_step_hafnia_less_silica_eV": -1.17, "slab_gap_eV": 4.059, "highest_filled_state_shares": {"Si": 0.0, "O": 0.96, "Hf": 0.04, "Zr": 0.0, "Ga": 0.0}, "lowest_empty_state_shares": {"Si": 0.0, "O": 0.32, "Hf": 0.08, "Zr": 0.59, "Ga": 0.01}, "threshold_shift_V": -0.696, "largest_force_left_eV_per_angstrom": 0.105, "dopants": {"Ga": {"effective_coordination_number": 3.88, "oxygen_bond_angstrom": 1.84, "share_of_its_oxygens_on_Si": 0.75, "share_of_its_oxygens_on_Hf": 0.25}, "Zr": {"effective_coordination_number": 5.46, "oxygen_bond_angstrom": 2.091, "share_of_its_oxygens_on_Si": 0.31, "share_of_its_oxygens_on_Hf": 0.62}}, "Si_O_Si_bridges": 41, "oxygens_on_one_Si": 14, "O_O_bonds": 0}, "structure_from_the_learned_potentials": {"cell_angstrom": [10.5, 10.5, 29.0], "elements": "Si O O O O Si O Si O O O O O O O O Si O O O O Si Si O Si Si Si Si O O O O O O O O O Si O O O Si Si O O O Si O Si Si Si Si O O Si O O O O O O O Si Si O O Si Si O Si O O O O O O O Hf O O O O O O Hf Hf Hf Hf Hf Hf Hf O O Hf Hf Hf Hf Hf Hf Hf Hf Hf Hf O O O O O Hf O O O Hf O O Hf O O O O O O O O O O O O O Hf O O Hf O O O O O Hf O O O O O O O O Zr Zr O Zr O O Zr O Zr Ga O O O O O O O Ga Zr O", "tags": "00000110011001011111111110001000100000011011111001110100100101001111111022111212111212111222212111111221221221112122111222122212221122221112211211111111111111111111111", "positions_angstrom": [[9.438, 1.567, 7.317], [3.667, 6.087, 7.477], [10.252, 8.343, 5.697], [7.912, 2.169, 7.47], [0.241, 3.894, 8.598], [1.02, 7.776, 11.957], [4.431, 2.898, 13.695], [0.986, 3.529, 7.225], [6.335, 0.138, 7.232], [6.753, 4.097, 11.974], [5.839, 9.538, 10.064], [3.45, 8.221, 9.0], [4.907, 9.695, 5.34], [1.06, 2.222, 10.689], [9.073, 8.654, 8.196], [1.369, 3.79, 12.91], [9.158, 5.886, 14.63], [7.51, 0.752, 11.036], [1.196, 4.892, 10.565], [3.096, 0.805, 13.333], [2.696, 7.57, 11.87], [6.246, 7.986, 10.401], [8.78, 0.862, 12.013], [0.554, 6.465, 12.791], [10.239, 4.941, 9.714], [6.342, 1.71, 7.587], [2.511, 9.424, 8.41], [1.383, 8.343, 5.9], [0.724, 9.018, 12.929], [2.467, 2.821, 7.347], [5.47, 8.047, 7.28], [5.261, 2.635, 6.771], [8.862, 2.445, 12.45], [9.355, 0.16, 6.537], [1.267, 4.969, 6.551], [10.402, 2.577, 6.461], [9.43, 6.233, 8.937], [3.481, 10.419, 5.752], [10.253, 1.352, 8.711], [1.74, 10.317, 9.55], [5.598, 6.825, 9.421], [2.72, 5.62, 6.23], [3.916, 1.928, 12.467], [9.117, 4.426, 10.772], [5.894, 1.64, 9.165], [5.516, 7.571, 11.787], [1.708, 3.522, 11.361], [7.583, 8.795, 5.952], [6.082, 9.27, 6.416], [6.033, 0.633, 10.442], [4.155, 7.257, 12.598], [9.277, 7.732, 9.549], [2.229, 6.995, 5.466], [10.018, 0.291, 11.101], [9.071, 9.065, 6.608], [2.196, 9.582, 5.181], [5.108, 0.188, 15.075], [1.453, 8.596, 7.506], [3.56, 4.339, 5.564], [7.88, 7.869, 10.414], [3.37, 10.364, 7.392], [0.109, 7.906, 10.549], [4.518, 7.212, 8.289], [3.714, 2.834, 6.25], [8.655, 10.421, 13.311], [8.702, 4.977, 13.393], [3.506, 0.358, 14.861], [8.362, 3.966, 12.135], [0.315, 4.499, 18.375], [0.552, 0.87, 10.01], [4.995, 1.102, 11.595], [3.457, 1.497, 5.321], [0.294, 9.857, 21.792], [3.798, 2.083, 22.0], [2.502, 5.924, 19.541], [9.619, 2.93, 15.668], [3.148, 1.58, 15.927], [7.297, 0.611, 23.381], [5.527, 3.302, 20.182], [7.293, 9.857, 21.794], [7.935, 9.67, 17.428], [5.562, 8.526, 20.139], [9.08, 5.972, 20.116], [5.545, 7.018, 23.812], [7.239, 2.521, 19.374], [3.796, 0.609, 23.379], [0.658, 3.87, 16.472], [7.347, 9.313, 19.55], [0.513, 9.719, 19.614], [2.045, 8.448, 22.276], [9.046, 3.201, 22.296], [9.044, 4.575, 23.766], [2.047, 1.761, 23.816], [7.164, 5.72, 19.772], [5.546, 8.448, 22.276], [0.288, 2.484, 19.433], [6.12, 0.334, 16.758], [4.324, 3.445, 15.991], [3.785, 7.574, 19.519], [3.737, 4.29, 19.646], [2.821, 1.084, 17.969], [7.295, 5.868, 23.391], [3.795, 5.868, 23.39], [0.839, 2.062, 17.444], [9.045, 7.017, 23.812], [5.544, 9.822, 23.743], [10.219, 9.608, 15.751], [2.043, 4.575, 23.765], [5.547, 3.2, 22.297], [3.488, 3.146, 17.978], [9.174, 8.782, 20.177], [1.99, 3.374, 20.215], [0.295, 5.867, 23.389], [4.46, 0.081, 17.91], [3.794, 4.608, 21.811], [0.296, 0.611, 23.38], [5.057, 5.952, 19.622], [5.885, 2.411, 17.031], [9.741, 0.61, 18.91], [0.294, 4.609, 21.81], [5.545, 4.576, 23.765], [7.296, 4.61, 21.81], [1.673, 0.932, 19.767], [0.296, 2.086, 22.001], [9.048, 9.82, 23.744], [2.044, 7.017, 23.81], [2.358, 4.094, 15.476], [3.796, 7.331, 21.995], [0.294, 7.331, 21.993], [9.046, 8.447, 22.277], [8.994, 2.993, 20.268], [8.229, 5.623, 15.989], [2.047, 3.2, 22.296], [9.046, 1.76, 23.818], [7.295, 7.331, 21.994], [7.298, 2.086, 22.002], [3.275, 3.01, 11.41], [4.525, 5.412, 16.387], [0.408, 6.198, 19.514], [5.548, 1.76, 23.819], [2.047, 9.822, 23.745], [7.186, 4.41, 18.338], [6.747, 0.646, 19.1], [3.791, 9.856, 21.792], [2.237, 6.94, 15.381], [7.384, 7.362, 18.56], [6.119, 8.227, 16.192], [1.882, 5.441, 13.893], [1.391, 8.476, 16.468], [0.129, 5.421, 15.158], [4.261, 7.278, 15.894], [8.956, 7.533, 14.613], [1.977, 8.354, 20.177], [7.634, 3.452, 16.288], [4.372, 7.944, 14.01], [9.458, 0.895, 16.814], [5.516, 4.339, 13.242], [2.683, 9.586, 15.396], [3.371, 7.917, 17.626], [8.6, 2.472, 17.869], [1.525, 9.96, 17.81], [0.241, 7.567, 18.064], [4.064, 5.608, 13.012], [6.176, 4.037, 14.975], [9.768, 9.185, 13.965], [7.882, 7.734, 16.655], [7.755, 1.238, 15.827]]}, "structure_after_r2SCAN": {"cell_angstrom": [10.5, 10.5, 29.0], "elements": "Si O O O O Si O Si O O O O O O O O Si O O O O Si Si O Si Si Si Si O O O O O O O O O Si O O O Si Si O O O Si O Si Si Si Si O O Si O O O O O O O Si Si O O Si Si O Si O O O O O O O Hf O O O O O O Hf Hf Hf Hf Hf Hf Hf O O Hf Hf Hf Hf Hf Hf Hf Hf Hf Hf O O O O O Hf O O O Hf O O Hf O O O O O O O O O O O O O Hf O O Hf O O O O O Hf O O O O O O O O Zr Zr O Zr O O Zr O Zr Ga O O O O O O O Ga Zr O", "tags": "00000110011001011111111110001000100000011011111001110100100101001111111022111212111212111222212111111221221221112122111222122212221122221112211211111111111111111111111", "positions_angstrom": [[9.438, 1.567, 7.317], [3.667, 6.087, 7.477], [10.252, 8.343, 5.697], [7.912, 2.169, 7.47], [0.241, 3.894, 8.598], [0.98, 7.858, 11.885], [4.499, 3.02, 13.571], [0.986, 3.529, 7.225], [6.335, 0.138, 7.232], [6.762, 4.229, 11.841], [5.872, 9.573, 10.028], [3.45, 8.221, 9.0], [4.907, 9.695, 5.34], [1.179, 2.292, 10.605], [9.073, 8.654, 8.196], [1.461, 3.924, 12.791], [9.171, 6.061, 14.495], [7.564, 0.846, 10.885], [1.271, 4.988, 10.459], [3.053, 0.997, 13.183], [2.651, 7.577, 11.854], [6.264, 8.019, 10.365], [8.762, 0.972, 11.947], [0.44, 6.558, 12.68], [10.278, 4.977, 9.685], [6.342, 1.71, 7.587], [2.511, 9.424, 8.41], [1.383, 8.343, 5.9], [0.738, 9.115, 12.847], [2.467, 2.821, 7.347], [5.47, 8.047, 7.28], [5.261, 2.635, 6.771], [8.8, 2.532, 12.439], [9.355, 0.16, 6.537], [1.267, 4.969, 6.551], [10.402, 2.577, 6.461], [9.43, 6.233, 8.937], [3.481, 10.419, 5.752], [10.253, 1.352, 8.711], [1.755, 10.333, 9.549], [5.612, 6.839, 9.411], [2.72, 5.62, 6.23], [3.97, 2.061, 12.35], [9.201, 4.455, 10.767], [5.843, 1.669, 9.134], [5.527, 7.634, 11.746], [1.8, 3.619, 11.253], [7.583, 8.795, 5.952], [6.082, 9.27, 6.416], [6.055, 0.671, 10.394], [4.154, 7.376, 12.541], [9.273, 7.738, 9.526], [2.229, 6.995, 5.466], [10.073, 0.431, 11.135], [9.071, 9.065, 6.608], [2.196, 9.582, 5.181], [5.087, 0.392, 14.908], [1.453, 8.596, 7.506], [3.56, 4.339, 5.564], [7.89, 7.873, 10.402], [3.37, 10.364, 7.392], [0.111, 7.997, 10.47], [4.518, 7.212, 8.289], [3.714, 2.834, 6.25], [8.557, 10.488, 13.199], [8.664, 5.088, 13.324], [3.485, 0.556, 14.706], [8.355, 4.057, 12.082], [0.285, 4.709, 18.165], [0.6, 0.931, 10.0], [5.043, 1.15, 11.557], [3.457, 1.497, 5.321], [0.258, 10.118, 21.588], [3.762, 2.344, 21.796], [2.463, 6.165, 19.346], [9.609, 3.156, 15.493], [3.118, 1.785, 15.759], [7.261, 0.872, 23.177], [5.497, 3.56, 19.977], [7.256, 10.118, 21.59], [7.905, 9.894, 17.245], [5.522, 8.769, 19.938], [9.048, 6.198, 19.933], [5.508, 7.279, 23.608], [7.197, 2.742, 19.174], [3.76, 0.87, 23.175], [0.673, 4.051, 16.293], [7.317, 9.537, 19.354], [0.481, 9.958, 19.422], [2.009, 8.709, 22.072], [9.01, 3.462, 22.092], [9.007, 4.836, 23.561], [2.01, 2.022, 23.612], [7.13, 5.949, 19.562], [5.509, 8.709, 22.072], [0.249, 2.708, 19.236], [6.115, 0.562, 16.578], [4.321, 3.648, 15.847], [3.752, 7.808, 19.348], [3.698, 4.535, 19.441], [2.794, 1.28, 17.791], [7.258, 6.128, 23.187], [3.758, 6.129, 23.186], [0.818, 2.254, 17.251], [9.008, 7.278, 23.607], [5.508, 10.083, 23.539], [10.19, 9.796, 15.591], [2.007, 4.836, 23.561], [5.51, 3.461, 22.093], [3.455, 3.341, 17.801], [9.142, 9.02, 19.98], [1.951, 3.62, 20.011], [0.258, 6.128, 23.185], [4.444, 0.3, 17.709], [3.757, 4.869, 21.607], [0.26, 0.872, 23.175], [5.023, 6.192, 19.424], [5.885, 2.638, 16.889], [9.718, 0.831, 18.708], [0.258, 4.87, 21.606], [5.509, 4.837, 23.561], [7.259, 4.871, 21.606], [1.636, 1.164, 19.586], [0.259, 2.347, 21.797], [9.012, 10.081, 23.54], [2.008, 7.278, 23.606], [2.371, 4.304, 15.298], [3.759, 7.592, 21.79], [0.258, 7.592, 21.789], [9.009, 8.708, 22.072], [8.957, 3.218, 20.067], [8.25, 5.825, 15.861], [2.011, 3.461, 22.092], [9.01, 2.021, 23.614], [7.259, 7.592, 21.789], [7.261, 2.346, 21.798], [3.383, 3.155, 11.273], [4.489, 5.598, 16.324], [0.362, 6.399, 19.295], [5.512, 2.021, 23.614], [2.01, 10.084, 23.541], [7.185, 4.639, 18.141], [6.722, 0.869, 18.908], [3.754, 10.117, 21.587], [2.246, 7.125, 15.219], [7.362, 7.589, 18.378], [6.128, 8.393, 16.009], [1.899, 5.632, 13.738], [1.38, 8.671, 16.287], [0.144, 5.621, 15.029], [4.27, 7.455, 15.774], [8.943, 7.696, 14.448], [1.945, 8.602, 19.979], [7.648, 3.694, 16.132], [4.356, 8.155, 13.897], [9.434, 1.113, 16.618], [5.538, 4.486, 13.116], [2.654, 9.786, 15.219], [3.345, 8.135, 17.454], [8.575, 2.674, 17.69], [1.51, 10.156, 17.631], [0.186, 7.755, 17.843], [4.082, 5.744, 12.978], [6.158, 4.29, 14.854], [9.75, 9.327, 13.825], [7.908, 7.961, 16.484], [7.735, 1.473, 15.637]]}, "run_times": ["melt and quench of 2 cells with the learned potential PET-MAD, 64 runs (167 atoms): 3,161 to 8,061 s each on 4 vCPUs (AMD EPYC).", "r²SCAN relaxation, 128 runs (167 atoms): 102 to 1,540 s each on 16 vCPUs (AMD EPYC, Intel Xeon).", "HSE06 single point, 4 runs (167 atoms): 429 to 644 s each on 16 vCPUs (AMD EPYC)."]}